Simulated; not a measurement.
{"property": "XPS core-level shifts at a defect", "host": "α-quartz SiO₂", "formula": "SiO2", "space_group": "P3_221", "defect": "Br on a site of O", "symbol": "Br_O(+1)", "charge": 1, "series": ["Core-level shifts of the host's atoms around a guest on a site of O in α-quartz SiO₂"], "method": "Every value is calculated by DFT, and not measured, in the plane-wave PAW program VASP 6.6.1. The cell has 144 sites, on a lattice from r²SCAN in our DFT code, with one mean-value k-point, a cutoff of 410 eV and the PAW files Br_GW, O and Si_GW. The start is the lowest state of this charge in an earlier search of many sites, shapes and spins, in r²SCAN and HSE06. Its relaxation is in the meta-GGA r²SCAN, as a closed shell. That state's bonds, charges and core levels are used to choose at most three atoms, within 5.5 Å of the defect. On that structure, r²SCAN, the screened hybrid HSE06 and the GGA PBEsol give each one's binding energy as the difference of two total energies (ΔSCF), without and with a whole core hole. Its electron leaves the cell, the valence electrons relax, and the atoms and the other core electrons are held. The hole has no spin, and there is no spin–orbit coupling. Such an energy holds a constant of the PAW file, so only its shift is given, from a reference in the same supercell. Our own code aligns each cell with the perfect one by its far atoms' core levels, and takes out the potential of a charged defect's images, as Kumagai and Oba's point charges (Phys. Rev. B 89, 195205) in the crystal's calculated static permittivity. Bader charges are from critic2, with the smooth valence density summed in the whole density's basins, so they can differ from all-electron ones. The warm-ups start from neutral atoms' density, which in a charged cell draws a harmless warning from VASP's mixer (BRMIX).", "definitions": "A positive shift is to a higher binding energy. It's that between two peaks of one sample, with one Fermi level, in the limit of few defects. A defect that moves the Fermi level also moves all the peaks together, which isn't counted. A charged defect's own potential is counted, with no screening by free carriers or by a nearby defect of the other sign. The initial-state part is from the Kohn–Sham core level in the ground state, and the screening part is the rest, which is negative where the electrons screen the hole better than at the reference. The final state is the one that an SCF with a closed shell reached, and there are no satellites, widths or intensities. Few atoms lie beside a dilute defect, so a shift doesn't show that its peak could be seen. A small v is a vacancy.", "lab_check": "This method missed its lab check, whose mark was a mean miss of 25%. On 36 shifts of a host's atom with one or two known bonds changed, r²SCAN's mean miss was 0.63 eV, or 56% of the measured shifts' mean size (59% in HSE06 and 52% in PBEsol). Of the 34 that were measured at 0.3 eV or more, it gave 33 the right sign and 1 almost no shift, but it gave the smaller shift of Si–H in silicon the wrong sign. All are lines of O, C, Si, Ge or As, so no metal's line was checked, and none was measured at a lone defect in a bulk crystal. They are of the same bond at a surface, at an interface or in a film, where its strain, screening and charge differ. Our shift was too large in 13 of the 14 where our defect was charged (mostly O–H), and too small in 15 of the 22 where it was neutral. On 6 shifts between two forms of a guest, mostly in heavily doped or implanted samples, r²SCAN's mean miss was 2.55 eV (89%), with every sign right. Most of that miss is from two shifts in SiO₂ between forms of opposite charge, which it made about 2.5 times too large.", "known_error": "In our tests in r²SCAN, a cell about twice as large moved 35 shifts at 16 charged defects by a mean 0.02 eV (1.5% of their mean size) and at most 0.08, and 12 shifts at 6 neutral ones by a mean 0.04 eV (6%) and at most 0.15, at a deep defect in silicon. A cutoff of 600 eV with harder PAW files for the light elements moved 20 shifts by a mean 0.01 eV (0.7%). Like atoms' core levels in the perfect cells differ by up to 0.04 eV, and mostly by under 0.01, so a shift of under 0.1 eV means little. Searching 47 defects again, with three times the random moves, found a state that was over 0.1 eV lower at 5 of their 154 stable charges (3%), all in oxides.", "notes": ["Br's own line isn't given, as this defect is the reference for Br's other forms in this crystal.", "In our tests on a few gas molecules, the frozen core of this PAW file for Si made Si 2p shifts about 10% larger than all-electron ΔSCF's in PySCF with bonds to F or Cl, and about 20% with bonds to O."], "lines": [{"line": "Si 2p", "atom": "Si3", "which": "the Si whose bonds the defect changes most, or one of several such, which is on or near a site of its own, 2.3 Å from the nearest part of the defect", "neighbours_in_r²SCAN": "3 O at 1.58 to 1.59 Å and 1 Br at 2.30 Å", "Bader_charge_in_r²SCAN_e": 3.14, "against": "the line of Si in the perfect crystal", "shift_eV": {"r²SCAN": 1.4, "HSE06": 1.46, "PBEsol": 1.35}, "agreement_between_methods": "The three methods agree on the sign. They span 0.11 eV, or 8% of their mean size.", "parts_in_r²SCAN_eV": {"initial_state": 1.75, "screening": -0.35}, "alignment_and_images_included_in_r²SCAN_eV": 0.78, "reference_sites_in_r²SCAN": [{"neighbours": "4 O at 1.61 to 1.62 Å", "Bader_charge_e": 3.23}]}, {"line": "O 1s", "atom": "O12", "which": "of the O at and around the defect, the one with the largest initial-state shift, which is on or near a site of its own, 3.2 Å from the nearest part of the defect", "neighbours_in_r²SCAN": "2 Si at 1.58 to 1.65 Å", "Bader_charge_in_r²SCAN_e": -1.6, "against": "the line of O in the perfect crystal", "shift_eV": {"r²SCAN": 1.35, "HSE06": 1.36, "PBEsol": 1.31}, "agreement_between_methods": "The three methods agree on the sign. They span 0.05 eV, or 4% of their mean size.", "parts_in_r²SCAN_eV": {"initial_state": 1.49, "screening": -0.14}, "alignment_and_images_included_in_r²SCAN_eV": 0.77, "reference_sites_in_r²SCAN": [{"neighbours": "2 Si at 1.61 to 1.62 Å", "Bader_charge_e": -1.62}]}], "structure_in_r²SCAN": {"shape": "One Br lies 0.60 Å from a 2-fold site of O, with 2 Si at 2.27 to 2.30 Å and 2 O at 2.85 to 2.92 Å.", "largest_force_eV_per_Å": 0.02, "triplet_above_the_closed_shell_at_this_structure_and_k_point_eV": 6.79, "nearest_and_most_shifted_atoms": {"columns": "atom, x, y and z (Å from the defect's middle), Bader charge (e), and initial-state shift (eV; O 1s and Si 2p) from its own site in the perfect crystal, or for one of the defect's own atoms from its reference", "rows": ["Br1 0.000 0.000 0.000 -0.68 –", "Si2 -1.929 -0.951 -0.739 +3.14 +1.67", "Si3 1.225 -1.285 1.464 +3.14 +1.75", "O4 -2.497 0.407 -1.321 -1.61 +1.26", "O5 1.244 -0.209 2.630 -1.61 +1.31", "O6 2.550 -1.465 0.616 -1.61 +1.44", "O7 -0.085 2.976 0.558 -1.62 +0.69", "O8 -2.646 -1.487 0.571 -1.60 +1.33", "O9 1.060 2.346 -1.748 -1.62 +0.74", "O10 2.858 0.529 -1.167 -1.61 +0.89", "O11 -1.576 -2.052 -1.812 -1.61 +1.39", "O12 0.419 -2.595 1.831 -1.60 +1.49", "O13 1.041 0.055 -3.038 -1.62 +0.70", "O14 -2.083 1.791 1.783 -1.62 +0.70", "Si15 1.991 1.184 -2.381 +3.23 +0.79", "Si16 3.470 -0.852 -0.602 +3.23 +0.94"]}, "primitive_cell_Å": ["4.9192 0.0000 0.0000", "-2.4596 4.2602 0.0000", "0.0000 0.0000 5.4160"], "supercell_matrix": [[-2, 1, 0], [-2, -3, 0], [2, 1, 2]], "nearest_image_Å": 13}, "run_times": ["r²SCAN relaxation in VASP, with core levels and a triplet's single point (144 atoms): 1,133 s on 16 vCPUs (AMD EPYC).", "r²SCAN relaxation of the perfect cell in VASP, with core levels and Bader charges (144 atoms): 271 s on 16 vCPUs (Intel Xeon).", "r²SCAN single point in VASP, and its Bader charges in critic2, 2 runs (144 atoms): 191 to 218 s each on 16 vCPUs (AMD EPYC).", "r²SCAN single points without a core hole and with each, in VASP, from a semilocal warm-up, 3 runs (144 atoms): 248 to 530 s each on 16 vCPUs (AMD EPYC, Intel Xeon).", "HSE06 single point without a core hole, in VASP, from a semilocal warm-up, 2 runs (144 atoms): 608 to 897 s each on 16 vCPUs (AMD EPYC).", "HSE06 single point with a core hole, in VASP, from a semilocal warm-up, 4 runs (144 atoms): 665 to 1,157 s each on 16 vCPUs (AMD EPYC).", "PBEsol single points without a core hole and with each, in VASP, from a semilocal warm-up, 3 runs (144 atoms): 152 to 327 s each on 16 vCPUs (AMD EPYC).", "PBEsol single point without a core hole, in VASP, from a semilocal warm-up (144 atoms): 74 s on 16 vCPUs (Intel Xeon)."]}